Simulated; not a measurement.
{"material": "amorphous SiO₂/largely crystalline HfO₂ with an oxide layer of Ho", "family": "dipole layers between amorphous silica and largely crystalline hafnia", "design": {"dopant": "Ho", "codopant": null, "share": 50}, "added_cations_1e14_per_cm2": {"Ho": 7.26}, "method": "Learned potentials made this structure. NEP89 quenched the two films, and PET-MAD relaxed them, and then, with every mass set to 25 u, melted the middle of the stack at 5000 K, held it at 3200 K for 4.5 ps, cooled it to 1400 K in 9 ps and then to 100 K, and relaxed it. r²SCAN in our DFT code at 500 eV (PAW, Γ point, dipole correction) then relaxed it for up to 12 steps, towards 0.12 eV/Å. Atoms tagged 0 stayed where the potentials put them, and those tagged 2 moved as one body. The undoped stacks' and crystalline oxides' values were calculated beforehand in our DFT code, with the same PAW files. A threshold shift is the vacuum step of a blank, which is the same stack with a layer of HfO₂, less this stack's. The learned potential is poor for open 4f shells, so it melted Y in place of Ho, and only the DFT relaxation tells the two apart. There Ho is trivalent, with its 4f electrons held in the core, so their levels are left out of the gap.", "check_against_measurements": "This method missed its check: for six elements, differences between mean shifts were 0.32 V off, where 0.25 was allowed and predicting no change gives 0.44. That supports a large change's direction, and not its size. The other quantities are unchecked. No measured shift was compared for Ho.", "limits": "There is no silicon channel, gate metal or fixed charge, and the layer was put at the interface by hand. The potentials have no explicit long-range electrostatics. PET-MAD's energies favour large dipoles more than r²SCAN's do, so it probably exaggerates differences between layers. The slab's free faces can set its gap. The melt's height is fixed by an assumed volume for each oxide, which the added thickness mostly repeats.", "note": "This is one small glass. Its step scatters from glass to glass by 0.6 to 1.2 V, depending on the layer, so only the mean of many is a prediction. A state's shares are as our DFT code divides it among the atoms, and another division would give other shares.", "caution": "Some of these results are doubtful; see the notes after them.", "zero_of_the_shifts": "The blank only adds HfO₂ to HfO₂, which should shift nothing, yet its vacuum step lies 0.26 ± 0.05 V from that of the stack with no layer, for an unknown cause. So the zero of these shifts is unsure by about that much, and those from the blank were mostly more negative than the measured ones.", "threshold_shift_of_all_cells_V": {"mean": -0.288, "standard_error": 0.065, "cells": 128, "mean_from_the_stack_with_no_layer": -0.023}, "r2SCAN": {"vacuum_step_hafnia_less_silica_eV": -0.4, "slab_gap_eV": 4.231, "highest_filled_state_shares": {"O": 0.95, "Si": 0.0, "Hf": 0.02, "Ho": 0.02}, "lowest_empty_state_shares": {"O": 0.6, "Si": 0.06, "Hf": 0.22, "Ho": 0.13}, "threshold_shift_V": -1.15, "largest_force_left_eV_per_angstrom": 0.106, "dopants": {"Ho": {"effective_coordination_number": 4.93, "oxygen_bond_angstrom": 2.227, "share_of_its_oxygens_on_Si": 0.26, "share_of_its_oxygens_on_Hf": 0.68}}, "Si_O_Si_bridges": 45, "oxygens_on_one_Si": 6, "O_O_bonds": 0}, "structure_from_the_learned_potentials": {"cell_angstrom": [10.5, 10.5, 29.0], "elements": "O O Si O O O O O O O Si O O O Si Si O O Si Si O O Si Si O O Si O Si Si O Si Si Si Si Si O Si Si O Si O Si O O O O O Si O O O O O O Si O O O O O O O Si O O Si O O O O O Hf O O Hf O O O O O Hf Hf Hf O Hf O O O O Hf O O O Hf O O Hf Hf O O O O O O O Hf O O O Hf Hf Hf O O O O O O O O Hf O O O Hf Hf Hf O Hf O Hf O O Hf O O O O Hf Hf Hf O O O Ho Ho Ho Ho O O O Ho O O Ho Ho O O O O Ho O O", "tags": "01011101001011010000100101111100011100000000010100001111011111011111100021121221221111222221221111221121121221112112212122112112122221121122122111111111111111111111", "positions_angstrom": [[8.918, 8.432, 8.325], [5.529, 0.861, 10.937], [9.775, 1.052, 7.091], [7.885, 10.245, 10.082], [9.964, 8.656, 10.694], [5.304, 8.887, 11.644], [4.837, 8.443, 7.923], [9.785, 4.594, 13.764], [6.283, 1.078, 8.539], [0.777, 1.049, 6.504], [6.525, 7.9, 12.094], [5.702, 6.305, 5.495], [0.879, 0.524, 11.08], [4.889, 6.584, 9.897], [7.134, 6.383, 6.367], [1.717, 0.054, 12.37], [3.78, 4.45, 5.24], [2.109, 9.531, 5.379], [1.842, 8.138, 6.221], [5.511, 2.351, 7.893], [9.486, 9.774, 13.101], [2.535, 3.349, 7.194], [4.111, 5.93, 5.89], [8.77, 3.532, 10.401], [6.579, 3.515, 7.67], [1.298, 8.998, 12.616], [0.446, 1.511, 9.885], [3.282, 5.735, 11.772], [10.208, 8.593, 12.307], [8.562, 8.754, 9.897], [4.159, 5.885, 7.514], [8.142, 3.76, 7.393], [2.794, 3.078, 8.763], [2.336, 2.701, 13.725], [2.114, 4.71, 11.323], [9.858, 5.472, 12.416], [8.94, 2.442, 6.792], [2.239, 0.499, 6.077], [9.228, 8.556, 6.734], [8.087, 7.658, 5.965], [5.133, 6.892, 8.358], [8.111, 5.044, 6.368], [3.501, 2.99, 5.929], [4.367, 2.756, 8.962], [4.866, 2.257, 6.419], [10.183, 2.76, 10.578], [2.849, 6.98, 5.572], [5.301, 4.169, 11.179], [3.508, 9.333, 8.252], [3.264, 0.193, 7.358], [6.653, 6.576, 7.909], [2.259, 8.384, 7.79], [7.53, 7.832, 10.776], [0.692, 5.435, 11.495], [2.027, 3.423, 12.312], [4.479, 10.11, 11.102], [0.204, 7.961, 6.277], [2.371, 4.283, 9.771], [7.581, 2.365, 10.672], [5.816, 6.459, 12.309], [7.104, 8.341, 13.522], [3.374, 0.042, 12.215], [8.663, 4.085, 8.903], [6.894, 0.991, 10.034], [3.604, 9.785, 9.789], [8.688, 4.761, 11.453], [4.842, 5.677, 11.259], [1.846, 1.855, 9.19], [3.529, 9.92, 18.023], [9.102, 10.183, 6.482], [2.8, 1.732, 5.146], [9.939, 0.973, 8.711], [10.336, 7.879, 23.427], [5.045, 10.305, 20.155], [6.744, 4.928, 18.25], [6.836, 2.631, 23.429], [1.543, 7.747, 19.903], [1.589, 3.925, 23.801], [3.336, 1.156, 22.04], [3.329, 4.916, 18.089], [10.334, 9.131, 21.843], [3.336, 2.63, 23.427], [5.126, 1.116, 18.266], [10.459, 9.032, 19.693], [8.475, 9.096, 15.913], [3.45, 8.322, 16.551], [8.586, 1.486, 23.854], [3.336, 6.407, 22.042], [6.837, 6.406, 22.041], [8.585, 9.174, 23.801], [8.586, 5.294, 22.329], [6.705, 2.348, 18.005], [10.337, 6.409, 22.038], [1.585, 1.484, 23.852], [10.353, 3.533, 19.663], [3.348, 2.37, 18.049], [8.593, 5.102, 20.124], [8.58, 5.992, 18.249], [3.336, 7.88, 23.428], [5.086, 1.484, 23.853], [5.052, 2.464, 19.901], [8.337, 5.713, 16.223], [10.336, 1.157, 22.041], [1.998, 3.326, 15.161], [1.619, 10.252, 20.135], [5.087, 6.734, 23.853], [5.197, 6.276, 18.562], [6.835, 9.13, 21.845], [10.335, 3.881, 21.847], [3.396, 7.39, 18.399], [6.723, 9.078, 19.666], [8.52, 3.948, 15.164], [6.838, 7.879, 23.428], [5.019, 5.012, 20.203], [1.658, 7.127, 16.582], [5.082, 3.925, 23.802], [8.583, 3.926, 23.803], [2.183, 9.587, 15.655], [6.836, 1.157, 22.041], [8.572, 2.486, 19.814], [8.588, 6.734, 23.854], [5.086, 0.044, 22.328], [8.604, 9.883, 20.088], [1.603, 2.508, 19.983], [3.336, 3.88, 21.843], [3.307, 3.634, 19.74], [6.818, 3.528, 19.712], [1.585, 0.044, 22.326], [4.982, 6.621, 16.532], [5.086, 5.294, 22.329], [5.085, 9.174, 23.802], [8.585, 0.045, 22.328], [6.836, 3.879, 21.845], [6.664, 10.255, 18.083], [3.382, 8.874, 19.799], [1.584, 9.175, 23.799], [10.407, 2.309, 18.019], [7.104, 7.484, 18.36], [3.336, 9.129, 21.844], [10.336, 2.63, 23.429], [1.536, 6.269, 18.477], [1.585, 5.295, 22.329], [1.585, 6.734, 23.853], [6.15, 0.81, 13.612], [5.16, 7.773, 19.997], [0.153, 8.693, 16.211], [8.56, 1.173, 17.84], [6.805, 7.617, 15.645], [4.26, 0.321, 14.588], [6.864, 3.936, 14.252], [1.636, 5.04, 20.177], [5.034, 9.018, 15.497], [3.857, 3.53, 16.246], [8.619, 1.965, 15.632], [3.972, 2.569, 13.821], [1.623, 1.075, 18.291], [5.886, 2.808, 12.716], [9.778, 7.076, 12.807], [10.415, 4.972, 18.171], [10.497, 10.067, 17.924], [1.679, 1.165, 13.577], [7.993, 0.044, 14.364], [10.003, 7.518, 18.352], [4.771, 1.52, 16.263]]}, "structure_after_r2SCAN": {"cell_angstrom": [10.5, 10.5, 29.0], "elements": "O O Si O O O O O O O Si O O O Si Si O O Si Si O O Si Si O O Si O Si Si O Si Si Si Si Si O Si Si O Si O Si O O O O O Si O O O O O O Si O O O O O O O Si O O Si O O O O O Hf O O Hf O O O O O Hf Hf Hf O Hf O O O O Hf O O O Hf O O Hf Hf O O O O O O O Hf O O O Hf Hf Hf O O O O O O O O Hf O O O Hf Hf Hf O Hf O Hf O O Hf O O O O Hf Hf Hf O O O Ho Ho Ho Ho O O O Ho O O Ho Ho O O O O Ho O O", "tags": "01011101001011010000100101111100011100000000010100001111011111011111100021121221221111222221221111221121121221112112212122112112122221121122122111111111111111111111", "positions_angstrom": [[8.918, 8.432, 8.325], [5.51, 0.81, 10.9], [9.775, 1.052, 7.091], [7.89, 10.213, 10.079], [9.944, 8.549, 10.671], [5.3, 8.83, 11.644], [4.837, 8.443, 7.923], [9.857, 4.442, 13.687], [6.283, 1.078, 8.539], [0.777, 1.049, 6.504], [6.53, 7.831, 12.051], [5.702, 6.305, 5.495], [0.884, 0.429, 11.02], [4.883, 6.545, 9.888], [7.134, 6.383, 6.367], [1.692, -0.037, 12.337], [3.78, 4.45, 5.24], [2.109, 9.531, 5.379], [1.842, 8.138, 6.221], [5.511, 2.351, 7.893], [9.516, 9.738, 13.02], [2.535, 3.349, 7.194], [4.111, 5.93, 5.89], [8.765, 3.502, 10.395], [6.579, 3.515, 7.67], [1.298, 8.895, 12.554], [0.451, 1.485, 9.89], [3.306, 5.681, 11.778], [10.203, 8.509, 12.278], [8.547, 8.712, 9.888], [4.159, 5.885, 7.514], [8.142, 3.76, 7.393], [2.794, 3.078, 8.763], [2.367, 2.584, 13.624], [2.137, 4.673, 11.301], [9.883, 5.398, 12.393], [8.94, 2.442, 6.792], [2.239, 0.499, 6.077], [9.228, 8.556, 6.734], [8.087, 7.658, 5.965], [5.133, 6.892, 8.358], [8.111, 5.044, 6.368], [3.501, 2.99, 5.929], [4.367, 2.756, 8.962], [4.866, 2.257, 6.419], [10.165, 2.712, 10.598], [2.849, 6.98, 5.572], [5.306, 4.102, 11.16], [3.508, 9.333, 8.252], [3.264, 0.193, 7.358], [6.653, 6.576, 7.909], [2.259, 8.384, 7.79], [7.485, 7.776, 10.698], [0.713, 5.387, 11.475], [2.081, 3.335, 12.218], [4.473, 10.054, 11.102], [0.204, 7.961, 6.277], [2.376, 4.305, 9.731], [7.571, 2.33, 10.65], [5.824, 6.397, 12.287], [7.194, 8.248, 13.437], [3.354, -0.039, 12.201], [8.663, 4.085, 8.903], [6.892, 0.95, 10.026], [3.595, 9.755, 9.788], [8.692, 4.739, 11.429], [4.857, 5.611, 11.241], [1.846, 1.86, 9.199], [3.634, 9.684, 17.793], [9.102, 10.183, 6.482], [2.8, 1.732, 5.146], [9.939, 0.973, 8.711], [10.465, 7.608, 23.184], [5.173, 10.053, 19.912], [6.867, 4.67, 18.009], [6.964, 2.36, 23.186], [1.668, 7.494, 19.659], [1.717, 3.653, 23.558], [3.464, 0.885, 21.797], [3.462, 4.676, 17.844], [10.463, 8.859, 21.6], [3.464, 2.359, 23.184], [5.258, 0.881, 18.055], [10.597, 8.784, 19.456], [8.627, 8.886, 15.765], [3.588, 8.089, 16.328], [8.715, 1.214, 23.611], [3.464, 6.136, 21.799], [6.966, 6.135, 21.798], [8.713, 8.903, 23.558], [8.715, 5.022, 22.086], [6.858, 2.074, 17.809], [10.465, 6.137, 21.795], [1.713, 1.212, 23.609], [10.483, 3.282, 19.427], [3.465, 2.127, 17.836], [8.713, 4.844, 19.885], [8.71, 5.753, 18.021], [3.465, 7.609, 23.186], [5.214, 1.213, 23.61], [5.174, 2.217, 19.678], [8.408, 5.517, 16.017], [10.464, 0.886, 21.798], [2.086, 3.268, 15.04], [1.749, 9.999, 19.905], [5.215, 6.463, 23.61], [5.324, 6.032, 18.331], [6.964, 8.858, 21.602], [10.464, 3.61, 21.604], [3.516, 7.137, 18.17], [6.848, 8.835, 19.42], [8.588, 3.723, 15.047], [6.966, 7.608, 23.185], [5.141, 4.762, 19.958], [1.765, 6.937, 16.367], [5.21, 3.653, 23.559], [8.711, 3.655, 23.56], [2.368, 9.367, 15.376], [6.965, 0.886, 21.799], [8.705, 2.23, 19.597], [8.717, 6.462, 23.611], [5.214, -0.228, 22.086], [8.736, 9.657, 19.81], [1.731, 2.255, 19.771], [3.464, 3.609, 21.601], [3.429, 3.39, 19.512], [6.947, 3.277, 19.483], [1.713, -0.227, 22.083], [5.112, 6.416, 16.31], [5.214, 5.023, 22.086], [5.214, 8.903, 23.559], [8.713, -0.226, 22.086], [6.964, 3.608, 21.603], [6.769, 9.992, 17.83], [3.504, 8.623, 19.56], [1.712, 8.903, 23.557], [10.54, 2.039, 17.82], [7.234, 7.242, 18.116], [3.465, 8.857, 21.601], [10.465, 2.359, 23.186], [1.652, 6.028, 18.23], [1.714, 5.023, 22.086], [1.713, 6.462, 23.611], [6.214, 0.656, 13.466], [5.291, 7.528, 19.746], [0.302, 8.506, 15.987], [8.702, 0.894, 17.717], [6.95, 7.446, 15.528], [4.365, 0.111, 14.457], [6.946, 3.724, 14.122], [1.759, 4.789, 19.921], [5.207, 8.857, 15.365], [3.959, 3.322, 16.075], [8.689, 1.742, 15.514], [3.998, 2.372, 13.701], [1.762, 0.832, 18.113], [5.893, 2.654, 12.639], [9.794, 6.996, 12.81], [10.529, 4.719, 17.916], [10.687, 9.813, 17.687], [1.612, 1.102, 13.504], [8.014, -0.11, 14.326], [10.118, 7.275, 18.13], [4.899, 1.337, 16.065]]}, "notes_on_the_results": {"known_limit": "Where our DFT code holds a lanthanide's 4f shell in the core, it uses pslibrary's PAW files with an added f projector. That projector was set by agreement with VASP, so a repeat in VASP isn't wholly independent. "}, "run_times": ["melt and quench of 2 cells with the learned potential PET-MAD, 64 runs (164 atoms): 2,412 to 5,199 s each on 4 vCPUs (AMD EPYC, Intel Xeon).", "r²SCAN relaxation in our DFT code, 128 runs (164 atoms): 117 to 1,041 s each on 16 vCPUs (AMD EPYC, Intel Xeon).", "HSE06 single point in our DFT code, 4 runs (164 atoms): 493 to 879 s each on 16 vCPUs (AMD EPYC, Intel Xeon)."]}